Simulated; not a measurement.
{"formula": "ScMgZr2C", "space_group": "P4/mmm", "property": "orbital make-up of the electronic states", "method": {"name": "r²SCAN, with Löwdin's projections of the states", "program": "our DFT code", "known_error": "In our tests on 61 crystals, our DFT code and VASP agreed within 0.05 eV on a centre and 1 point on a share nine times in ten, but another choice of orbitals often changes a share by 10 to 60% of itself, and typically moves a centre by 0.1 eV, or by 0.3 for an early metal's d and 0.7 for a metal's p."}, "notes": ["Our DFT code projects the states on free atoms' orbitals, made orthogonal by Löwdin's method, and our own script averages over energy, so counts and shares are approximate.", "A shell's centre is the mean energy of the middle 80% of its filled states, over all its element's atoms, and its marks are the means around their 10% and 90% points. Its count includes its share of the bonds, so a formally empty shell has one too.", "Energies are from the Fermi level, and states are counted down to −17 eV. A shell may have gaps between its marks, so its centre is a mean and needn't be a level. Weight in a distant band can pull a mark far out, and the centre too.", "Densities of states are of both spins, and are converged to about 5%, except beside narrow peaks and in dips. Those at the Fermi level are averaged over about 0.1 eV, so beside a steep edge they take in its tail.", "The rest of the states lies in shells that aren't named, such as most elements' outer s, or in no orbital, as between the atoms. Most metals' empty p shells aren't projected on, so their neighbours' counts and shares take in part of that weight.", "The d shell of Sc is wide enough to take in part of the neighbours' states, so its weight in the filled states and at the Fermi level can be too high."], "values": {"filled_shells": {"Sc 3d": {"electrons_per_atom": 1.8, "centre_eV": -1.45, "lower_mark_eV": -4.9, "upper_mark_eV": -0.3}, "Zr 4d": {"electrons_per_atom": 3.1, "centre_eV": -1.61, "lower_mark_eV": -4.8, "upper_mark_eV": -0.3}, "C 2p": {"electrons_per_atom": 3.4, "centre_eV": -2.91, "lower_mark_eV": -4.3, "upper_mark_eV": -1.4}}, "states_at_the_fermi_level_per_eV_per_atom": 0.46, "mean_states_per_eV_per_atom_in_ranges_from_the_fermi_level": {"−1.5 to 0 eV": 0.84, "−0.3 to 0 eV": 0.5, "0 to 0.3 eV": 0.46, "0 to 1.5 eV": 0.61}, "shares_at_the_fermi_level_percent": {"Zr 4d": 65, "Sc 3d": 24, "C 2p": 3, "the rest": 8}, "states_at_the_fermi_level_per_eV_per_atom_of_its_element": {"Sc 3d": 0.55, "Zr 4d": 0.75, "C 2p": 0.077}}, "structure": {"cell": {"a": 4.607, "c": 4.573}, "sites": [["Sc", "1a", 0, 0, 0], ["Mg", "1c", 0.5, 0.5, 0], ["Zr", "2e", 0, 0.5, 0.5], ["C", "1b", 0, 0, 0.5]], "relaxed_in": "r²SCAN", "starting_structure": "a calculated one from the Alexandria database"}, "ground_state": {"method": "r²SCAN", "program": "our DFT code", "energy_above_hull_meV_per_atom": 61, "magnetic_order": "none"}, "notes_on_the_results": {"notes": ["Within 1.5 eV of the Fermi level the density of states, per eV and atom and averaged over about 0.1 eV, is highest (1.49) at the upper end of that range. Within 1.5 eV of the Fermi level it is lowest (0.46) at +0.10 eV."]}, "run_times": {"this_property": ["Our DFT code, r²SCAN single point with density of states (5 atoms, 8×8×8 k-mesh, 14×14×14 k-mesh for the density of states): 17 s on 4 vCPUs (AMD EPYC)."]}}